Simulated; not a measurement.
{"material": "Rh5Ge3", "space_group": "Pbam (55)", "method": "Plane-wave PAW DFT in our DFT code, on a perfect, fully ordered crystal, which may really be disordered, or stable only at another pressure or temperature. The main method, r²SCAN, relaxed it at 0 K within its space group, and searched its primitive cell for a lower electronic or magnetic state. Its Fermi surface is in r²SCAN, PBEsol, LAK (the meta-GGA of Lebeda, Aschebrock and Kümmel), HSE06 and r²SCAN with spin–orbit coupling, all from that structure and any moments, with no further search. Spin–orbit coupling is left out unless it's named. The interpolated bands were cut into sheets at a row of energies, for a thermal mean at 295 K, and Chambers's formula was summed over the electrons' semiclassical orbits on them, without magnetic breakdown. Except in any section on phonons, the scattering isn't calculated. Every state is assumed to have either the same mean free path λ or the same relaxation time, whose size then cancels from the weak-field Hall coefficient. In r²SCAN with spin–orbit coupling the sheets are the program's coarser ones, since the run with the usual ones failed. The Hall tensors for assumed scattering in r²SCAN with spin–orbit coupling, at 295 K, and any bands' parts of them, come instead from further runs, in which our own code summed the weak-field limit of Chambers's formula over the sheets' triangles, with no orbits. Those sheets were cut at the usual accuracy, though in r²SCAN with spin–orbit coupling without the program's optional refinement.", "definitions": "The Hall tensor R is that of E = (R B) × J, and is negative for electrons. Its mean is a third of its trace. The Hall density is 1/|eR|, from that mean, and counts the carriers only for a single round pocket. ρλ is the resistivity times an equal path, and its mean is that of the mean conductivity. The Hall mobility is the size of the mean R over the mean resistivity, so in an anisotropic metal it mixes directions. It's left out where the anisotropy is extreme, or puts it above the mobility for every choice of axes. The ballistic conductance is per area of the named plane. x lies along a, y in the plane of a and b, and z at right angles to both.", "tests": "Our tests, as shares of a Hall tensor's largest component (or of 0.5e-10 m³/C, if that is more), for assumed scattering: in the main method, finer meshes and sheets moved about 4,000 metals' tensors at 0 K by a median 0.3%, about one in 100 by over 10%, and the worst by 56%. Our own sum over the triangles stands in for the orbits where the usual sheets failed, where ρλ differs over tenfold between directions, or where the tensors at 0 and 295 K lie very far apart. In PBEsol, VASP with BoltzTraP2 repeated 131 cells of up to 8 atoms within a median 2.5% for equal paths and 5% for equal times, though a tenth were over about 20% off, and the worst 73%. The finer settings moved the mean transverse magnetoresistance at 100 T nm by a median 0.3% of itself and up to 20%, where it's over 0.001%. HSE06's k-mesh is twice as coarse as the others', and neither it nor the phonons' meshes were tested.", "lab_check": "Our Hall coefficients missed their lab check, which was fixed beforehand for equal paths. In 15 nonmagnetic compounds at room temperature, two of them silicides and none an aluminide, the main method's differed from the measured ones by a median 59%, with one sign wrong, and 5 of 14 elements' signs were wrong too. For equal times the compounds' differed by 57%, with no sign wrong. With the phonons' own scattering they differed by 39%, with no sign wrong, in the 14 that gave a value. Most of the measurements are of films or were read off figures, and three doubtful ones were left out. Other studies of three of our worst misses, which we looked for only afterwards, differ from those used by up to tenfold and lie nearer to ours, so these figures may overstate our errors up to twofold.", "series": ["The Ge–Rh system: Hall coefficients", "Crystals in Pbam with 2+4+4 Rh and 2+4 X in the primitive cell: Hall coefficients"], "doubts": ["Some of these results are doubtful; see the notes after them."], "with_the_phonons'_scattering": "Its phonons weren't calculated, so its stability is unchecked too.", "Hall_coefficient_at_295_K_for_assumed_scattering_1e-10_m3_C": {"r²SCAN": {"equal_mean_free_paths": {"field along a": 0.851, "field along b": 2.27, "field along c": 0.115, "mean": 1.08}, "equal_relaxation_times": {"field along a": -0.801, "field along b": 2.39, "field along c": 0.091, "mean": 0.56}}, "PBEsol": {"equal_mean_free_paths": {"field along a": 1.16, "field along b": 2.15, "field along c": 0.065, "mean": 1.12}, "equal_relaxation_times": {"field along a": -0.62, "field along b": 2.17, "field along c": -0.051, "mean": 0.5}}, "LAK": {"equal_mean_free_paths": {"field along a": 0.529, "field along b": 2.27, "field along c": -0.188, "mean": 0.871}, "equal_relaxation_times": {"field along a": -1.19, "field along b": 2.55, "field along c": -0.082, "mean": 0.427}}, "HSE06": {"equal_mean_free_paths": {"field along a": 0.639, "field along b": 1.7, "field along c": -0.153, "mean": 0.729}, "equal_relaxation_times": {"field along a": 0.229, "field along b": 1.51, "field along c": 2.11, "mean": 1.28}}, "r²SCAN with spin–orbit coupling": {"equal_mean_free_paths": {"field along a": 2.77, "field along b": 1.98, "field along c": -0.442, "mean": 1.43}, "equal_relaxation_times": {"field along a": 0.23, "field along b": 2.04, "field along c": -0.106, "mean": 0.721}}}, "its_mean_for_equal_paths": {"sign": "All 5 methods with a value have it positive, though they share that assumption.", "range_across_methods_1e-10_m3_C": 0.701, "as_percent_of_their_mean_size": 67.0}, "from_that_mean": {"r²SCAN": {"sign": "as of holes", "Hall_density_1e22_per_cm3": 5.79, "Hall_density_per_atom": 0.821, "Hall_mobility_for_each_nm_of_path_cm2_V_s": 0.542}, "PBEsol": {"sign": "as of holes", "Hall_density_1e22_per_cm3": 5.55, "Hall_density_per_atom": 0.786, "Hall_mobility_for_each_nm_of_path_cm2_V_s": 0.563}, "LAK": {"sign": "as of holes", "Hall_density_1e22_per_cm3": 7.17, "Hall_density_per_atom": 1.02, "Hall_mobility_for_each_nm_of_path_cm2_V_s": 0.438}, "HSE06": {"sign": "as of holes", "Hall_density_1e22_per_cm3": 8.57, "Hall_density_per_atom": 1.21, "Hall_mobility_for_each_nm_of_path_cm2_V_s": 0.353}, "r²SCAN with spin–orbit coupling": {"sign": "as of holes", "Hall_density_1e22_per_cm3": 4.36, "Hall_density_per_atom": 0.618, "Hall_mobility_for_each_nm_of_path_cm2_V_s": 0.65}}, "by_band_in_r²SCAN_for_equal_paths": {"about": "The bands near the Fermi level, upwards in energy, but for those with next to no part. Two that a screw axis sticks together on a face of the zone count as one.", "bands": [{"percent_of_the_conductivity": 14.2, "part_of_the_mean_Hall_coefficient_1e-10_m3_C": 2.69}, {"percent_of_the_conductivity": 77.6, "part_of_the_mean_Hall_coefficient_1e-10_m3_C": 0.503}, {"percent_of_the_conductivity": 8.2, "part_of_the_mean_Hall_coefficient_1e-10_m3_C": -2.12}]}, "magnetoresistance": {"about": "The rise of the resistivity in a field, in % and to no finer than 0.001, for equal paths. It depends only on the field times the path. A mean is over fields and currents along x, y and z. These values have no lab check.", "transverse_mean": {"r²SCAN": {"100 T nm": 2.8, "1000 T nm": 59.0}, "PBEsol": {"100 T nm": 2.7, "1000 T nm": 59.0}, "LAK": {"100 T nm": 2.7, "1000 T nm": 58.0}, "HSE06": {"100 T nm": 2.7, "1000 T nm": 58.0}, "r²SCAN with spin–orbit coupling": {"100 T nm": 2.2, "1000 T nm": 65.0}}, "longitudinal_mean": {"r²SCAN": {"100 T nm": 1.2, "1000 T nm": 23.0}, "PBEsol": {"100 T nm": 1.1, "1000 T nm": 22.0}, "LAK": {"100 T nm": 1.1, "1000 T nm": 22.0}, "HSE06": {"100 T nm": 1.2, "1000 T nm": 24.0}, "r²SCAN with spin–orbit coupling": {"100 T nm": 0.75, "1000 T nm": 16.0}}, "in_r²SCAN_at_100_T_nm": {"field along x": {"current along x": 0.81, "current along y": 4.2, "current along z": 2.4}, "field along y": {"current along x": 1.8, "current along y": 1.7, "current along z": 2.8}, "field along z": {"current along x": 1.5, "current along y": 3.9, "current along z": 0.95}}}, "Fermi_surface": {"r²SCAN": {"rho_lambda_1e-16_ohm_m2": {"along a": 18.9, "along b": 28.9, "along c": 15.8, "mean": 19.9}, "mean_speed_1e5_m_s": 2.61, "ballistic_conductance_1e15_S_m2": {"(001)": 0.43, "(100)": 0.394, "(010)": 0.3, "(110)": 0.372, "(101)": 0.42, "(011)": 0.421, "(111)": 0.412}}, "PBEsol": {"rho_lambda_1e-16_ohm_m2": {"along a": 19.1, "along b": 28.9, "along c": 15.8, "mean": 20.0}, "mean_speed_1e5_m_s": 2.44, "ballistic_conductance_1e15_S_m2": {"(001)": 0.43, "(100)": 0.392, "(010)": 0.299, "(110)": 0.371, "(101)": 0.417, "(011)": 0.421, "(111)": 0.409}}, "LAK": {"rho_lambda_1e-16_ohm_m2": {"along a": 18.7, "along b": 28.8, "along c": 15.9, "mean": 19.9}, "mean_speed_1e5_m_s": 2.7, "ballistic_conductance_1e15_S_m2": {"(001)": 0.427, "(100)": 0.395, "(010)": 0.301, "(110)": 0.373, "(101)": 0.419, "(011)": 0.418, "(111)": 0.411}}, "HSE06": {"rho_lambda_1e-16_ohm_m2": {"along a": 18.2, "along b": 30.0, "along c": 17.5, "mean": 20.7}, "mean_speed_1e5_m_s": 3.31, "ballistic_conductance_1e15_S_m2": {"(001)": 0.398, "(100)": 0.4, "(010)": 0.294, "(110)": 0.371, "(101)": 0.399, "(011)": 0.39, "(111)": 0.39}}, "r²SCAN with spin–orbit coupling": {"rho_lambda_1e-16_ohm_m2": {"along a": 20.1, "along b": 34.6, "along c": 17.4, "mean": 22.1}, "mean_speed_1e5_m_s": 2.49, "ballistic_conductance_1e15_S_m2": {"(001)": 0.391, "(100)": 0.361, "(010)": 0.255, "(110)": 0.34, "(101)": 0.382, "(011)": 0.381, "(111)": 0.373}}}, "at_0_K": {"Hall_coefficient_1e-10_m3_C": {"r²SCAN": {"equal_mean_free_paths": {"field along a": 1.87, "field along b": 2.71, "field along c": -0.103, "mean": 1.49}, "equal_relaxation_times": {"field along a": -1.76, "field along b": 2.73, "field along c": -0.62, "mean": 0.116}}}, "largest_change_of_a_component_with_finer_meshes_and_sheets_in_r²SCAN": {"equal_mean_free_paths": {"1e-10_m3_C": 0.008, "percent_of_the_largest_component": 0.3}, "equal_relaxation_times": {"1e-10_m3_C": 0.007, "percent_of_the_largest_component": 0.2}}}, "copper_calculated_likewise": {"Hall_coefficient_at_295_K_1e-10_m3_C": {"with_the_phonons'_scattering": {"r²SCAN": -0.399, "PBEsol": -0.389, "RPBE": -0.477}, "equal_mean_free_paths": {"r²SCAN": -0.357, "PBEsol": -0.358, "LAK": -0.35, "HSE06": -0.375}, "equal_relaxation_times": {"r²SCAN": -0.452, "PBEsol": -0.453, "LAK": -0.444, "HSE06": -0.472}}, "transverse_magnetoresistance_at_100_T_nm_percent": {"r²SCAN": 0.027, "PBEsol": 0.027, "LAK": 0.027, "HSE06": 0.028}}, "structure_in_r²SCAN": {"conventional_cell": {"lengths_A": [5.4801, 10.4909, 3.9462], "angles_deg": [90.0, 90.0, 90.0]}, "primitive_vectors_A": [[5.4801, 0.0, 0.0], [0.0, 10.4909, 0.0], [0.0, 0.0, 3.9462]], "fractional_sites": [["Rh", 0.0, 0.0, 0.0], ["Rh", 0.5, 0.5, 0.0], ["Rh", 0.159, 0.2853, 0.0], ["Rh", 0.841, 0.7147, 0.0], ["Rh", 0.341, 0.7853, 0.0], ["Rh", 0.659, 0.2147, 0.0], ["Rh", 0.1643, 0.6084, 0.5], ["Rh", 0.8357, 0.3916, 0.5], ["Rh", 0.3357, 0.1084, 0.5], ["Rh", 0.6643, 0.8916, 0.5], ["Ge", 0.0, 0.5, 0.0], ["Ge", 0.5, 0.0, 0.0], ["Ge", 0.0927, 0.8446, 0.5], ["Ge", 0.9073, 0.1554, 0.5], ["Ge", 0.4073, 0.3446, 0.5], ["Ge", 0.5927, 0.6554, 0.5]]}, "notes_on_the_results": {"doubts": ["In HSE06 the program warned of a possible lower state, with a gap or unpaired spins, though true metals can get that warning too. None was searched for.", "For a field along at least one axis, the Hall coefficient's sign depends on the scattering.", "In r²SCAN its bands' parts of the mean Hall coefficient for equal paths nearly cancel, so unequal scattering could change even its sign."]}, "run_times": ["r²SCAN relaxation of the crystal, with a search for lower electronic states, in our DFT code (16 atoms): 360 s on 32 vCPUs (Intel Xeon).", "r²SCAN Fermi sheets at 295 K, with their orbits in a magnetic field, in our DFT code (16 atoms): 639 s on 16 vCPUs (AMD EPYC 9755).", "r²SCAN Fermi sheets at 0 K, with their orbits in a magnetic field, in our DFT code, 2 runs (16 atoms): 34 to 63 s each on 16 vCPUs (AMD EPYC).", "PBEsol Fermi sheets at 295 K, with their orbits in a magnetic field, in our DFT code (16 atoms): 237 s on 16 vCPUs (AMD EPYC).", "LAK Fermi sheets at 295 K, with their orbits in a magnetic field, in our DFT code (16 atoms): 202 s on 16 vCPUs (AMD EPYC).", "HSE06 Fermi sheets at 295 K, with their orbits in a magnetic field, in our DFT code (16 atoms): 916 s on 16 vCPUs (Intel Xeon).", "r²SCAN with spin–orbit coupling Fermi sheets at 295 K, with their orbits in a magnetic field, in our DFT code, in which at least one calculation stopped for want of memory: 459 s on 16 vCPUs (AMD EPYC 9755).", "r²SCAN with spin–orbit coupling Fermi sheets at 295 K, with their orbits in a magnetic field, in our DFT code (16 atoms): 230 s on 16 vCPUs (Intel Xeon).", "r²SCAN with spin–orbit coupling Fermi sheets at 295 K, for the sum over their triangles, in our DFT code (16 atoms): 501 s on 16 vCPUs (Intel Xeon)."]}